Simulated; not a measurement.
{"formula": "MnRh2Pt", "space_group": "P4/mmm", "property": "optical response and colour of a metal", "method": {"name": "r²SCAN", "program": "dft", "known_error": "In our tests on 21 metals, its reflectance near 633 nm missed the measured one by 4 percentage points in the median, but by 19 to 28 in copper, TiN and AuAl₂, and in an earlier test by 38 in VN."}, "notes": ["The spectrum is that of independent particles, without local fields or spin–orbit coupling. The free electrons' damping isn't calculated, but taken as 0.1 eV. The transitions between bands are smeared by 0.1 eV, and their lifetimes, which would smooth peaks and dips, are left out.", "A reflectance is a flat surface's at normal incidence, and the colour is that of its mirror reflection in daylight. They and ε are means over polarisations. The film is free-standing and has that mean ε, and the sunlight is AM1.5G. The sphere is far smaller than the wavelength, and a value for a range is a mean over photon energy. The dip is the lowest clear local minimum from 390 to 750 nm, and its place is only rough.", "These are the figures of the magnetic order that is given, and can change much with that order. The plasma energy and colour can be far off if the moments are false.", "The lowest plasmon is taken as the first energy at which ε₁ rises through zero with an ε₂ under 2, or under 5 if that zero is sharp. The strongest peak of energy loss can lie far higher. Over 8 eV ε₁ often grazes zero, so the plasmon can be many eV wide, and another zero could have counted. Its energy hasn't been tested against measurement.", "The remaining notes are on the crystal's structure and ground state.", "r²SCAN can give a metal moments that are too large, or that the real one lacks, and can choose the wrong order."], "structure": {"cell": {"a": 3.845, "c": 3.825}, "sites": [["Mn", "1a", 0, 0, 0], ["Rh", "2e", 0, 0.5, 0.5], ["Pt", "1c", 0.5, 0.5, 0]], "relaxed_in": "r²SCAN", "starting_structure": "a calculated one from the Open Quantum Materials Database"}, "values": {"unscreened_plasma_energy_of_free_electrons_eV": 4.9, "polarisation_of_plasmon_and_onset": "along c", "lowest_plasmon_eV": 22.15, "interband_onset_eV": null, "reflectance_percent": {"450 nm": 63, "550 nm": 68, "633 nm": 71, "650 nm": 72}, "permittivity_at_633_nm": {"ε1": -16, "ε2": 27}, "dip_in_reflectance": {"wavelength_nm": 480, "reflectance_percent": 63}, "interband_ε2": {"0.5 eV": 186, "0.75 eV": 102, "1 eV": 69, "1.25 eV": 48, "1.5 eV": 37, "2 eV": 26, "3 eV": 18, "5 eV": 5.3}, "plasmonic_quality_−ε1/ε2_at_633_nm": 0.61, "colour_CIELAB": {"L*": 86, "a*": 1, "b*": 4, "C*": 4}, "sunlight_absorbed_by_an_opaque_piece_percent": 26, "daylight_through_a_10_nm_film_percent": 17, "width_of_hyperbolic_range_eV": null, "absorption_of_a_small_sphere_in_water_um2_per_um3": {"400 to 700 nm": 11, "700 to 1350 nm": 2.6}, "mean_interband_ε2_from_800_to_2500_nm": 78}, "ground_state": {"method": "r²SCAN", "program": "dft", "energy_above_hull_meV_per_atom": 34, "magnetic_order": "antiferromagnetic"}, "notes_on_the_results": {"notes": ["The free electrons' plasma energy is 4.90 eV (4.8 across c and 5.0 along c). The plasmon is given for light polarised along c, where the crystal conducts best. That polarisation's ε₁ first rises through zero at 8.63 eV, but with an ε₂ of 2.1 that is too damped to count as a plasmon. With such a loss a zero counts only if its width is under a fifth of its energy, and this one's width is 3.42 eV. The lowest zero that is sharp, or has little loss, is the plasmon at 22.15 eV.", "For light polarised along c, the ε₂ of the transitions between bands is already over 1 at 0.3 eV, the lowest energy that is looked at, so no onset is given. A clear window, in which it stays under 1 just above the plasmon, is looked for only where the plasmon lies under 5 eV.", "At 633 nm, depending on the polarisation, the reflectance runs from 69 to 73%, a contrast of 4 points.", "The absorption of a small sphere of it in water has no strong, clear peak between 0.5 and 5 eV, but rises to 99 μm² per μm³ by 5 eV. The sphere's plasmon needs ε₁ near −3.5 and a small ε₂.", "Between 0.3 and 8 eV, ε₁ has opposite signs for two polarisations over no range that is 0.05 eV wide, so it isn't hyperbolic.", "The order of its spins splits polarisations that the structure makes alike, so its contrast between polarisations and any hyperbolic range may owe something to that order, and aren't given as values."]}, "run_times": {"this_property": ["r²SCAN single point with independent-particle optics (8 atoms, 800 k-points, 400-point k-mesh for the optics, 145 bands, k·p interpolation between the k-points, spin-polarised): 97 s on 16 vCPUs (AMD EPYC)."]}}